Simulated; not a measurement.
{"formula": "Pt3In7", "space_group": "Im-3m", "property": "surface energy and work function", "of": {"face": "(1 1 1)", "termination": "In, with Pt3In3 at 0.80 Å beneath it as cut"}, "method": {"name": "r²SCAN on a slab", "program": "dft", "known_error": "In our r²SCAN tests, work functions were 0.2 eV too low on average and up to 0.7 (37 faces of 16 crystals), and five elements' mean surface energies within 21% of measurement; compounds' are untested."}, "notes": ["The surface stress is rough: in our test on one face of a metal, it went from 0.8 to 1.9 N/m with the mesh and the thickness.", "The cut parts a slightly buckled plane of atoms, and a face that ends in the whole plane can have very different values.", "The slab is bare and stoichiometric. A learned potential (PET-OMat) chose its cut and starting positions, from which r²SCAN relaxed it. A reconstruction may have been missed, and no other thickness was tried.", "The values leave out spin–orbit coupling."], "structure": {"cell": {"a": 9.506}, "sites": [["Pt", "12e", 0.3455, 0, 0], ["In", "12d", 0.25, 0, 0.5], ["In", "16f", 0.1626, 0.1626, 0.1626]], "relaxed_in": "r²SCAN", "starting_structure": "a measured one from the Crystallography Open Database", "slab": {"atoms": 80, "thickness_A": 11.0, "surface_cell": {"a": 13.44, "b": 13.44, "gamma": 60.0}}}, "values": {"surface_energy_J_per_m2": 0.86, "work_function_eV": 3.99, "tensile_surface_stress_averaged_over_directions_N_per_m": 0.1, "outer_atoms_move_out_from_slab_middle_A": {"In": -0.35}}, "ground_state": {"method": "r²SCAN", "program": "dft", "energy_above_hull_meV_per_atom": 11, "magnetic_order": "none"}, "notes_on_the_results": {"notes": ["The cut breaks 11.5 Pt–In (2.79 Å), 8.9 In–In (2.88 to 3.36 Å) and 1.9 Pt–Pt (2.94 Å) bonds per nm², for the two new faces together."]}, "run_times": {"this_property": ["The learned potential PET-OMat, first guess at the structure, which DFT may not use (20 atoms): 15 s on 4 vCPUs (AMD EPYC).", "The learned potential PET-OMat, screening and relaxations of candidate slabs, 3 runs (at most 112 atoms): from 67 s (1 face) to 5.1 min (7 faces) on 16 vCPUs, summing to 8.1 min.", "r²SCAN relaxation in a fixed cell (80 atoms, 9 k-points, cell with vacuum, 5 steps): 32 s on one H100 GPU.", "r²SCAN relaxation in a fixed cell, 5 runs (cell with vacuum): from 2.9 min (40 atoms, 25 k-points, 3 steps) to 26 min (60 atoms, 16 k-points, 8 steps) on 16 vCPUs (AMD EPYC), summing to 64 min.", "r²SCAN single point, 3 runs: from 11 s (40 atoms, 49 k-points, cell with vacuum) to 20 s (20 atoms, 600 k-points) on one H100 GPU, summing to 42 s.", "r²SCAN single point, 6 runs: from 55 s (20 atoms, 490 k-points) to 5.4 min (60 atoms, 36 k-points, cell with vacuum) on 16 vCPUs, summing to 20 min.", "Together these used 25 vCPU-hours and 73 s of an H100.", "These runs were for 6 cuts of its faces together."]}}